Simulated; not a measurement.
{"formula": "Pt2Zn3Ge2", "space_group": "P6_3/mmc", "property": "electric field gradients and quadrupole couplings", "method": {"name": "r²SCAN", "program": "dft", "known_error": "In our tests on 74 crystals, 83 quadrupole couplings of various elements lay typically 10% from the measured ones, and within 25% four times in five, though small ones can be far off."}, "notes": ["Spin–orbit coupling is left out, which can move the gradients at and beside Pt. In our tests it moved some heavy elements' by next to nothing, and Bi's in Bi₂Se₃ by over half."], "caution": "Some of these results are doubtful; see the notes after them.", "structure": {"cell": {"a": 4.213, "c": 15.049}, "sites": [["Pt", "2a", 0, 0, 0], ["Pt", "2c", "1/3", "2/3", 0.25], ["Zn", "2d", "1/3", "2/3", 0.75], ["Zn", "4e", 0, 0, 0.1667], ["Ge", "4f", "1/3", "2/3", 0.0694]], "relaxed_in": "r²SCAN", "starting_structure": "a calculated one, made by putting other elements into a structure from the Materials Project or the Crystallography Open Database and relaxing it with the learned potential PET-OMat"}, "values": {"sites": null}, "ground_state": {"method": "r²SCAN", "program": "dft", "energy_above_hull_meV_per_atom": 53, "magnetic_order": "none"}, "notes_on_the_results": {"notes": ["The gradients are for atoms at rest. Vzz is the tensor's principal value of largest size, in 10²¹ V/m², and η its asymmetry. A site's number counts its element's sites in the structure's order. None is given as a value, since a gradient at Pt didn't settle.", "At Pt1, Vzz = −9.85 along c (towards a neighbouring Zn) and η = 0. A coarser mesh of k-points changes it by 7%.", "The gradient at Pt2 didn't settle, since its Vzz of about +0.81 changes by 0.71 on a coarser mesh of k-points.", "By Löwdin's projections, Pt1's d orbitals hold 9.00 electrons, and dxy + dx²−y² − (dxz + dyz)/2 − dz² is −0.07, with z along the axis of Vzz. These counts move charge from anions to cations, so they compare only between sites with like neighbours, and to about 0.03 electron. A positive imbalance makes Vzz more positive, but uneven p orbitals, which aren't counted, often outweigh it.", "Vzz at other sites: Zn1 +13.2, Zn2 −5.08, Ge +0.70. Vzz at Ge is unsure, since it changes much with the k-points.", "At another element's site that isn't called unsure, a coarser mesh of k-points may change the gradient by up to a quarter, or by 0.04 × 10²¹ V/m² where it is small."]}, "run_times": {"this_property": ["r²SCAN single point with electric field gradients (14 atoms, 1,125 k-points, 800 eV cutoff): 29 s on 16 vCPUs (AMD EPYC).", "r²SCAN single point with electric field gradients (14 atoms, 576 k-points, 800 eV cutoff): 46 s on 4 vCPUs (AMD EPYC).", "r²SCAN single point (14 atoms, 576 k-points): 49 s on 4 vCPUs (AMD EPYC).", "Together these used 14 vCPU-minutes."]}}